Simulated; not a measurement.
{"material": "amorphous Si₀.₈La₀.₂O₁.₃₈N₀.₃₅ on GaN", "family": "amorphous insulators on GaN and silicon carbide", "design": {"channel": "GaN", "host": "Si", "guest": "La", "share": 0.2, "nitrogen": 0.2}, "what": "one periodic stack of amorphous Si₀.₈La₀.₂O₁.₃₈N₀.₃₅ and GaN(0001), with two interfaces", "formula": "Ga120La9H18N137O69Si36", "method": "Quenched from the melt with the learned potential PET-MAD, and partly relaxed in r²SCAN with the channel's inner planes held. The barriers use this stack's line-up, HSE06 edges for the channel, and dielectric-dependent PBE0 edges for the vibrating glass. The channel is two mirrored halves, whose backs are capped with hydrogen and face each other across a gap.", "check_against_measurements": {"summary": "Barriers for holes were compared with 18 photoemission values from three groups, mostly of simple oxides on GaN. A change of insulator within one group's values was 0.63 eV off, against 1.03 eV for predicting no change, but among the metal oxides alone it was hardly better than predicting no change. Barriers for electrons failed the same check (1.6 eV off, no better than no change), and oxynitrides, the interface's own dipole and the other properties are unchecked.", "properties": {"barrier for holes": {"bar": "missed, with an error in a change of 0.63 eV, where 0.5 was allowed and predicting no change gives 1.03", "least_change_taken_as_resolved": "0.65 eV"}}, "failed": {"barrier for electrons": "an error in a change of 1.63 eV, against a bar of 0.50 and 1.60 for predicting no change"}}, "known_limit": "Against 12 measured cases on GaN and SiC, ten of this method's conduction edges were within about 0.8 eV, as often high as low. MgO's was about 3 eV too low, and that of an oxide of Al and Ti 1.5 eV too high. So a change in the barrier for electrons between insulators was no better than predicting none.", "caveats": ["By our own rule, a cell is partly crystallised if its cations' strongest Bragg peak is over half a perfect crystal's. Glassy ones have 0.15 to 0.4 of it, and some lie between.", "The hybrid's gaps of these glasses can miss those of real films by about 2 eV either way. Silica's is 9.9 eV against a measured 8.9 (Afanas'ev and Stesmans, 2000), and MgO's barriers on GaN are 2.3 eV for holes and 0.1 for electrons, against a measured 1.2 and 2.8 (Supardan and colleagues, 2019)."], "against_photoemission": "This very pair wasn't compared. In the check's SiO₂ on GaN, the barrier for holes is within 0.1 eV of the median of 2 series of measurements (whose values span 1.2 eV). Nitrogen moves the valence edge, and this design may miss by another amount.", "quench_ps": 13.8, "partly_crystallised": false, "strongest_bragg_peak_of_the_cations": 0.188, "barriers_ev": {"electrons": 3.22, "holes": 0.173}, "r2scan_gap_at_one_k_point_ev": 1.655, "largest_force_left_ev_angstrom": 0.594, "structure_from_learned_potential": {"lattice_angstrom": [[9.567, 5.524, 0.0], [-9.567, 5.524, 0.0], [0.0, 0.0, 47.55]], "sites_fractional": [["Ga", 0.0045, 0.5068, 0.591], ["Ga", 0.1662, 0.8395, 0.5917], ["Ga", 0.0056, 0.0123, 0.5876], ["Ga", 0.1694, 0.3279, 0.5862], ["Ga", 0.3299, 0.659, 0.5914], ["Ga", 0.3452, 0.1654, 0.592], ["Ga", 0.5097, 0.5135, 0.5922], ["Ga", 0.6764, 0.84, 0.5903], ["Ga", 0.5031, 0.9994, 0.5882], ["Ga", 0.6721, 0.3365, 0.5911], ["Ga", 0.8345, 0.6646, 0.5874], ["Ga", 0.8345, 0.1717, 0.587], ["N", 0.1703, 0.6731, 0.578], ["N", 0.3356, 0.9978, 0.5761], ["N", 0.1814, 0.169, 0.5755], ["N", 0.3366, 0.4968, 0.5763], ["N", 0.5011, 0.8271, 0.5783], ["N", 0.5065, 0.3422, 0.5791], ["N", 0.6715, 0.6733, 0.5761], ["N", 0.8348, 0.0068, 0.5744], ["N", 0.6694, 0.1706, 0.5752], ["N", 0.8375, 0.4993, 0.5749], ["N", 0.9995, 0.8387, 0.5771], ["N", 0.0055, 0.3381, 0.5778], ["Ga", 0.1674, 0.6681, 0.5363], ["Ga", 0.333, 0.9997, 0.5355], ["Ga", 0.1694, 0.1666, 0.5347], ["Ga", 0.3353, 0.5005, 0.5352], ["Ga", 0.5002, 0.8319, 0.5361], ["Ga", 0.5009, 0.3349, 0.5368], ["Ga", 0.6667, 0.6673, 0.5353], ["Ga", 0.8327, 0.0, 0.5342], ["Ga", 0.6666, 0.1678, 0.5347], ["Ga", 0.8333, 0.4989, 0.5349], ["Ga", 0.0003, 0.8337, 0.5355], ["Ga", 0.0004, 0.3347, 0.5351], ["N", 0.0, 0.5, 0.522], ["N", 0.1667, 0.8333, 0.522], ["N", 0.0, 0.0, 0.522], ["N", 0.1667, 0.3333, 0.522], ["N", 0.3333, 0.6667, 0.522], ["N", 0.3333, 0.1667, 0.522], ["N", 0.5, 0.5, 0.522], ["N", 0.6667, 0.8333, 0.522], ["N", 0.5, 0.0, 0.522], ["N", 0.6667, 0.3333, 0.522], ["N", 0.8333, 0.6667, 0.522], ["N", 0.8333, 0.1667, 0.522], ["Ga", 0.0, 0.5, 0.4808], ["Ga", 0.1667, 0.8333, 0.4808], ["Ga", 0.0, 0.0, 0.4808], ["Ga", 0.1667, 0.3333, 0.4808], ["Ga", 0.3333, 0.6667, 0.4808], ["Ga", 0.3333, 0.1667, 0.4808], ["Ga", 0.5, 0.5, 0.4808], ["Ga", 0.6667, 0.8333, 0.4808], ["Ga", 0.5, 0.0, 0.4808], ["Ga", 0.6667, 0.3333, 0.4808], ["Ga", 0.8333, 0.6667, 0.4808], ["Ga", 0.8333, 0.1667, 0.4808], ["N", 0.1667, 0.6667, 0.4674], ["N", 0.3333, 1.0, 0.4674], ["N", 0.1667, 0.1667, 0.4674], ["N", 0.3333, 0.5, 0.4674], ["N", 0.5, 0.8333, 0.4674], ["N", 0.5, 0.3333, 0.4674], ["N", 0.6667, 0.6667, 0.4674], ["N", 0.8333, 1.0, 0.4674], ["N", 0.6667, 0.1667, 0.4674], ["N", 0.8333, 0.5, 0.4674], ["N", 0.0, 0.8333, 0.4674], ["N", 1.0, 0.3333, 0.4674], ["Ga", 0.1667, 0.6667, 0.4262], ["Ga", 0.3333, 1.0, 0.4262], ["Ga", 0.1667, 0.1667, 0.4262], ["Ga", 0.3333, 0.5, 0.4262], ["Ga", 0.5, 0.8333, 0.4262], ["Ga", 0.5, 0.3333, 0.4262], ["Ga", 0.6667, 0.6667, 0.4262], ["Ga", 0.8333, 1.0, 0.4262], ["Ga", 0.6667, 0.1667, 0.4262], ["Ga", 0.8333, 0.5, 0.4262], ["Ga", 0.0, 0.8333, 0.4262], ["Ga", 1.0, 0.3333, 0.4262], ["N", 0.0, 0.5, 0.4127], ["N", 0.1667, 0.8333, 0.4127], ["N", 0.0, 0.0, 0.4127], ["N", 0.1667, 0.3333, 0.4127], ["N", 0.3333, 0.6667, 0.4127], ["N", 0.3333, 0.1667, 0.4127], ["N", 0.5, 0.5, 0.4127], ["N", 0.6667, 0.8333, 0.4127], ["N", 0.5, 0.0, 0.4127], ["N", 0.6667, 0.3333, 0.4127], ["N", 0.8333, 0.6667, 0.4127], ["N", 0.8333, 0.1667, 0.4127], ["Ga", 0.0, 0.5, 0.3716], ["Ga", 0.1667, 0.8333, 0.3716], ["Ga", 0.0, 0.0, 0.3716], ["Ga", 0.1667, 0.3333, 0.3716], ["Ga", 0.3333, 0.6667, 0.3716], ["Ga", 0.3333, 0.1667, 0.3716], ["Ga", 0.5, 0.5, 0.3716], ["Ga", 0.6667, 0.8333, 0.3716], ["Ga", 0.5, 0.0, 0.3716], ["Ga", 0.6667, 0.3333, 0.3716], ["Ga", 0.8333, 0.6667, 0.3716], ["Ga", 0.8333, 0.1667, 0.3716], ["N", 0.1667, 0.6667, 0.3581], ["N", 0.3333, 1.0, 0.3581], ["N", 0.1667, 0.1667, 0.3581], ["N", 0.3333, 0.5, 0.3581], ["N", 0.5, 0.8333, 0.3581], ["N", 0.5, 0.3333, 0.3581], ["N", 0.6667, 0.6667, 0.3581], ["N", 0.8333, 1.0, 0.3581], ["N", 0.6667, 0.1667, 0.3581], ["N", 0.8333, 0.5, 0.3581], ["N", 0.0, 0.8333, 0.3581], ["N", 1.0, 0.3333, 0.3581], ["H", 0.3333, 1.0, 0.3367], ["H", 0.1667, 0.1667, 0.3367], ["H", 0.3333, 0.5, 0.3367], ["H", 0.5, 0.8333, 0.3367], ["H", 0.6667, 0.6667, 0.3367], ["H", 0.6667, 0.1667, 0.3367], ["H", 0.8333, 0.5, 0.3367], ["H", 0.0, 0.8333, 0.3367], ["H", 1.0, 0.3333, 0.3367], ["Ga", 0.9979, 0.496, 0.0001], ["Ga", 0.1799, 0.8289, 0.9998], ["Ga", 0.0023, 0.9991, 0.9999], ["Ga", 0.1614, 0.3333, 0.0006], ["Ga", 0.3226, 0.6789, 0.9986], ["Ga", 0.3333, 0.1723, 0.9999], ["Ga", 0.4989, 0.4993, 0.0046], ["Ga", 0.6597, 0.8281, 0.0026], ["Ga", 0.4993, 0.9972, 0.9975], ["Ga", 0.6645, 0.3288, 0.0003], ["Ga", 0.8351, 0.6688, 0.0001], ["Ga", 0.8324, 0.1687, 0.0005], ["N", 0.1573, 0.6595, 0.0159], ["N", 0.337, 0.0068, 0.0118], ["N", 0.1658, 0.1678, 0.0132], ["N", 0.3308, 0.5068, 0.0108], ["N", 0.4962, 0.8336, 0.0139], ["N", 0.4991, 0.3328, 0.0149], ["N", 0.6676, 0.666, 0.0154], ["N", 0.8318, 0.9968, 0.012], ["N", 0.6626, 0.1626, 0.0143], ["N", 0.8307, 0.4991, 0.0122], ["N", 0.0085, 0.8334, 0.0122], ["N", 0.9983, 0.3317, 0.0154], ["Ga", 0.1652, 0.6654, 0.0557], ["Ga", 0.3346, 0.0013, 0.0539], ["Ga", 0.1668, 0.1668, 0.0545], ["Ga", 0.3318, 0.5015, 0.0542], ["Ga", 0.4989, 0.8339, 0.0547], ["Ga", 0.5003, 0.3322, 0.0555], ["Ga", 0.6678, 0.667, 0.0558], ["Ga", 0.8337, 0.0005, 0.0543], ["Ga", 0.6659, 0.1657, 0.0546], ["Ga", 0.8333, 0.4997, 0.0541], ["Ga", 0.0018, 0.8332, 0.054], ["Ga", 0.9995, 0.3334, 0.0553], ["N", 0.0, 0.5, 0.0681], ["N", 0.1667, 0.8333, 0.0681], ["N", 0.0, 0.0, 0.0681], ["N", 0.1667, 0.3333, 0.0681], ["N", 0.3333, 0.6667, 0.0681], ["N", 0.3333, 0.1667, 0.0681], ["N", 0.5, 0.5, 0.0681], ["N", 0.6667, 0.8333, 0.0681], ["N", 0.5, 0.0, 0.0681], ["N", 0.6667, 0.3333, 0.0681], ["N", 0.8333, 0.6667, 0.0681], ["N", 0.8333, 0.1667, 0.0681], ["Ga", 0.0, 0.5, 0.1092], ["Ga", 0.1667, 0.8333, 0.1092], ["Ga", 0.0, 0.0, 0.1092], ["Ga", 0.1667, 0.3333, 0.1092], ["Ga", 0.3333, 0.6667, 0.1092], ["Ga", 0.3333, 0.1667, 0.1092], ["Ga", 0.5, 0.5, 0.1092], ["Ga", 0.6667, 0.8333, 0.1092], ["Ga", 0.5, 0.0, 0.1092], ["Ga", 0.6667, 0.3333, 0.1092], ["Ga", 0.8333, 0.6667, 0.1092], ["Ga", 0.8333, 0.1667, 0.1092], ["N", 0.1667, 0.6667, 0.1227], ["N", 0.3333, 1.0, 0.1227], ["N", 0.1667, 0.1667, 0.1227], ["N", 0.3333, 0.5, 0.1227], ["N", 0.5, 0.8333, 0.1227], ["N", 0.5, 0.3333, 0.1227], ["N", 0.6667, 0.6667, 0.1227], ["N", 0.8333, 1.0, 0.1227], ["N", 0.6667, 0.1667, 0.1227], ["N", 0.8333, 0.5, 0.1227], ["N", 0.0, 0.8333, 0.1227], ["N", 1.0, 0.3333, 0.1227], ["Ga", 0.1667, 0.6667, 0.1639], ["Ga", 0.3333, 1.0, 0.1639], ["Ga", 0.1667, 0.1667, 0.1639], ["Ga", 0.3333, 0.5, 0.1639], ["Ga", 0.5, 0.8333, 0.1639], ["Ga", 0.5, 0.3333, 0.1639], ["Ga", 0.6667, 0.6667, 0.1639], ["Ga", 0.8333, 1.0, 0.1639], ["Ga", 0.6667, 0.1667, 0.1639], ["Ga", 0.8333, 0.5, 0.1639], ["Ga", 0.0, 0.8333, 0.1639], ["Ga", 1.0, 0.3333, 0.1639], ["N", 0.0, 0.5, 0.1773], ["N", 0.1667, 0.8333, 0.1773], ["N", 0.0, 0.0, 0.1773], ["N", 0.1667, 0.3333, 0.1773], ["N", 0.3333, 0.6667, 0.1773], ["N", 0.3333, 0.1667, 0.1773], ["N", 0.5, 0.5, 0.1773], ["N", 0.6667, 0.8333, 0.1773], ["N", 0.5, 0.0, 0.1773], ["N", 0.6667, 0.3333, 0.1773], ["N", 0.8333, 0.6667, 0.1773], ["N", 0.8333, 0.1667, 0.1773], ["Ga", 0.0, 0.5, 0.2185], ["Ga", 0.1667, 0.8333, 0.2185], ["Ga", 0.0, 0.0, 0.2185], ["Ga", 0.1667, 0.3333, 0.2185], ["Ga", 0.3333, 0.6667, 0.2185], ["Ga", 0.3333, 0.1667, 0.2185], ["Ga", 0.5, 0.5, 0.2185], ["Ga", 0.6667, 0.8333, 0.2185], ["Ga", 0.5, 0.0, 0.2185], ["Ga", 0.6667, 0.3333, 0.2185], ["Ga", 0.8333, 0.6667, 0.2185], ["Ga", 0.8333, 0.1667, 0.2185], ["N", 0.1667, 0.6667, 0.2319], ["N", 0.3333, 1.0, 0.2319], ["N", 0.1667, 0.1667, 0.2319], ["N", 0.3333, 0.5, 0.2319], ["N", 0.5, 0.8333, 0.2319], ["N", 0.5, 0.3333, 0.2319], ["N", 0.6667, 0.6667, 0.2319], ["N", 0.8333, 1.0, 0.2319], ["N", 0.6667, 0.1667, 0.2319], ["N", 0.8333, 0.5, 0.2319], ["N", 0.0, 0.8333, 0.2319], ["N", 1.0, 0.3333, 0.2319], ["H", 0.3333, 1.0, 0.2534], ["H", 0.1667, 0.1667, 0.2534], ["H", 0.3333, 0.5, 0.2534], ["H", 0.5, 0.8333, 0.2534], ["H", 0.6667, 0.6667, 0.2534], ["H", 0.6667, 0.1667, 0.2534], ["H", 0.8333, 0.5, 0.2534], ["H", 0.0, 0.8333, 0.2534], ["H", 1.0, 0.3333, 0.2534], ["N", 0.1712, 0.9651, 0.823], ["O", 0.809, 0.8424, 0.8626], ["O", 0.3749, 0.0871, 0.8658], ["Si", 0.3633, 0.531, 0.8127], ["Si", 0.9975, 0.3433, 0.9493], ["La", 0.8842, 0.6704, 0.8518], ["Si", 0.6851, 0.1819, 0.9489], ["O", 0.2168, 0.6978, 0.9165], ["O", 0.7288, 0.6838, 0.7618], ["O", 0.5957, 0.1276, 0.6734], ["Si", 0.481, 0.7204, 0.6992], ["La", 0.1584, 0.1957, 0.923], ["O", 0.7164, 0.9069, 0.7404], ["La", 0.9022, 0.3016, 0.781], ["N", 0.3655, 0.1387, 0.6304], ["O", 0.2825, 0.5785, 0.6268], ["O", 0.1273, 0.9496, 0.7664], ["Si", 0.2497, 0.9903, 0.6502], ["La", 0.5137, 0.4337, 0.7521], ["N", 0.351, 0.5695, 0.6813], ["N", 0.22, 0.7851, 0.7887], ["O", 0.9941, 0.0959, 0.8849], ["N", 0.4547, 0.8486, 0.7169], ["N", 0.8399, 0.217, 0.9625], ["N", 0.5213, 0.8772, 0.7791], ["Si", 0.3984, 0.9127, 0.7892], ["O", 0.3511, 0.2299, 0.9612], ["O", 0.2751, 0.5752, 0.7919], ["O", 0.6064, 0.6413, 0.9193], ["N", 0.2906, 0.2076, 0.7534], ["O", 0.8073, 0.1527, 0.634], ["O", 0.5452, 0.4912, 0.9647], ["Si", 0.1175, 0.8604, 0.7942], ["N", 0.7038, 0.3273, 0.631], ["La", 0.6559, 0.8894, 0.8256], ["Si", 0.0794, 0.1296, 0.6832], ["O", 0.5099, 0.9628, 0.8889], ["O", 0.0639, 0.7868, 0.9462], ["O", 0.0522, 0.5558, 0.8706], ["Si", 0.8033, 0.7341, 0.7932], ["N", 0.2549, 0.4224, 0.8389], ["O", 0.1821, 0.7232, 0.7099], ["Si", 0.151, 0.6082, 0.7882], ["Si", 0.5087, 0.333, 0.9495], ["O", 0.6622, 0.0999, 0.7457], ["Si", 0.2034, 0.4322, 0.696], ["N", 0.2983, 0.7975, 0.9686], ["O", 0.0643, 0.1177, 0.7171], ["O", 0.3942, 0.4271, 0.7935], ["Si", 0.6815, 0.0712, 0.8908], ["Si", 0.2195, 0.8172, 0.9388], ["La", 0.4785, 0.8121, 0.9302], ["O", 0.2585, 0.3886, 0.7243], ["O", 0.8285, 0.7897, 0.7095], ["O", 0.9215, 0.0299, 0.6694], ["O", 0.0177, 0.1234, 0.6192], ["Si", 0.6555, 0.1593, 0.6413], ["N", 0.8123, 0.7071, 0.9615], ["O", 0.596, 0.7936, 0.6755], ["O", 0.7375, 0.5428, 0.8862], ["Si", 0.7966, 0.5054, 0.7033], ["Si", 0.9506, 0.8391, 0.9449], ["O", 0.755, 0.1284, 0.8615], ["O", 0.0311, 0.4933, 0.9622], ["Si", 0.6489, 0.6527, 0.9522], ["O", 0.0788, 0.4606, 0.7052], ["O", 0.3357, 0.3707, 0.6434], ["O", 0.8239, 0.8858, 0.7995], ["Si", 0.2023, 0.6718, 0.8815], ["O", 0.0152, 0.5081, 0.8068], ["Si", 0.2961, 0.9587, 0.8417], ["O", 0.5454, 0.6625, 0.7248], ["Si", 0.5715, 0.1737, 0.7545], ["Si", 0.279, 0.0509, 0.7514], ["Si", 0.5805, 0.9245, 0.7459], ["O", 0.5307, 0.6015, 0.6293], ["O", 0.0061, 0.3179, 0.9165], ["O", 0.5058, 0.3697, 0.9165], ["O", 0.6665, 0.3173, 0.7705], ["O", 0.3296, 0.6323, 0.8791], ["O", 0.1409, 0.8707, 0.6292], ["Si", 0.5909, 0.5143, 0.8972], ["Si", 0.3171, 0.875, 0.7049], ["O", 0.5734, 0.0199, 0.9598], ["Si", 0.3793, 0.5397, 0.6458], ["O", 0.7495, 0.3431, 0.6982], ["O", 0.5935, 0.7535, 0.9652], ["O", 0.7702, 0.8944, 0.6262], ["O", 0.9239, 0.5691, 0.7251], ["Si", 0.8627, 0.9417, 0.8896], ["O", 0.8496, 0.565, 0.6712], ["N", 0.3174, 0.9738, 0.9232], ["O", 0.1224, 0.3121, 0.9623], ["O", 0.7288, 0.9586, 0.9036], ["O", 0.9553, 0.7377, 0.7955], ["O", 0.2808, 0.9793, 0.7218], ["O", 0.4233, 0.9575, 0.8232], ["O", 0.4899, 0.672, 0.8255], ["O", 0.6635, 0.5126, 0.7129], ["Si", 0.8351, 0.496, 0.6394], ["O", 0.0944, 0.545, 0.7561], ["O", 0.6927, 0.1815, 0.9145], ["O", 0.243, 0.3689, 0.8927], ["N", 0.4154, 0.0547, 0.7702], ["O", 0.5196, 0.2083, 0.7243], ["O", 0.5439, 0.0219, 0.625], ["O", 0.7957, 0.6075, 0.6244], ["La", 0.0045, 0.3153, 0.8643], ["O", 0.0721, 0.2462, 0.7648], ["Si", 0.1658, 0.2344, 0.74], ["Si", 0.7179, 0.7645, 0.733], ["La", 0.7564, 0.7371, 0.664], ["Si", 0.074, 0.5799, 0.724], ["O", 0.9662, 0.2173, 0.8173], ["Si", 0.5839, 0.243, 0.6926], ["Si", 0.8768, 0.0518, 0.6379], ["O", 0.1238, 0.2929, 0.6766], ["O", 0.4947, 0.5202, 0.8729], ["O", 0.4888, 0.2994, 0.677], ["O", 0.9146, 0.8662, 0.9132], ["O", 0.3137, 0.9195, 0.672], ["N", 0.2045, 0.1005, 0.6699], ["O", 0.983, 0.5188, 0.6288], ["La", 0.166, 0.2017, 0.8064], ["Si", 0.3345, 0.4874, 0.8698], ["N", 0.6292, 0.294, 0.9604], ["Si", 0.3612, 0.9744, 0.8901], ["Si", 0.3553, 0.2432, 0.6553], ["O", 0.0152, 0.9911, 0.9605], ["N", 0.2477, 0.8335, 0.8686], ["O", 0.725, 0.621, 0.8177]]}, "structure_after_r2scan": {"lattice_angstrom": [[9.567, 5.524, 0.0], [-9.567, 5.524, 0.0], [0.0, 0.0, 47.55]], "sites_fractional": [["Ga", 0.0044, 0.5076, 0.5913], ["Ga", 0.1672, 0.8408, 0.5921], ["Ga", 0.0052, 0.0116, 0.5874], ["Ga", 0.1699, 0.3296, 0.5868], ["Ga", 0.3299, 0.661, 0.591], ["Ga", 0.3448, 0.1674, 0.5916], ["Ga", 0.5084, 0.5145, 0.5925], ["Ga", 0.6757, 0.8387, 0.5905], ["Ga", 0.5027, 0.0003, 0.5879], ["Ga", 0.6726, 0.3374, 0.5904], ["Ga", 0.834, 0.6655, 0.5884], ["Ga", 0.8343, 0.171, 0.5875], ["N", 0.1698, 0.6741, 0.5778], ["N", 0.3354, 0.9991, 0.576], ["N", 0.1801, 0.1703, 0.5753], ["N", 0.3364, 0.4979, 0.5762], ["N", 0.5015, 0.8284, 0.5781], ["N", 0.5066, 0.3436, 0.5787], ["N", 0.6712, 0.6729, 0.5762], ["N", 0.8341, 0.0061, 0.5743], ["N", 0.6698, 0.1709, 0.5748], ["N", 0.838, 0.5016, 0.575], ["N", 0.9998, 0.8386, 0.5773], ["N", 0.0053, 0.3385, 0.5779], ["Ga", 0.1671, 0.6684, 0.5364], ["Ga", 0.3328, 0.9996, 0.5356], ["Ga", 0.1694, 0.1671, 0.5348], ["Ga", 0.3351, 0.5003, 0.5354], ["Ga", 0.5003, 0.8321, 0.5362], ["Ga", 0.5009, 0.3353, 0.5368], ["Ga", 0.6668, 0.6672, 0.5355], ["Ga", 0.8325, 0.0001, 0.5344], ["Ga", 0.6669, 0.1678, 0.5347], ["Ga", 0.8335, 0.4995, 0.5351], ["Ga", 0.0001, 0.8335, 0.5358], ["Ga", 0.0004, 0.3348, 0.5355], ["N", 0.0, 0.5, 0.522], ["N", 0.1667, 0.8333, 0.522], ["N", 0.0, 0.0, 0.522], ["N", 0.1667, 0.3333, 0.522], ["N", 0.3333, 0.6667, 0.522], ["N", 0.3333, 0.1667, 0.522], ["N", 0.5, 0.5, 0.522], ["N", 0.6667, 0.8333, 0.522], ["N", 0.5, 0.0, 0.522], ["N", 0.6667, 0.3333, 0.522], ["N", 0.8333, 0.6667, 0.522], ["N", 0.8333, 0.1667, 0.522], ["Ga", 0.0, 0.5, 0.4808], ["Ga", 0.1667, 0.8333, 0.4808], ["Ga", 0.0, 0.0, 0.4808], ["Ga", 0.1667, 0.3333, 0.4808], ["Ga", 0.3333, 0.6667, 0.4808], ["Ga", 0.3333, 0.1667, 0.4808], ["Ga", 0.5, 0.5, 0.4808], ["Ga", 0.6667, 0.8333, 0.4808], ["Ga", 0.5, 0.0, 0.4808], ["Ga", 0.6667, 0.3333, 0.4808], ["Ga", 0.8333, 0.6667, 0.4808], ["Ga", 0.8333, 0.1667, 0.4808], ["N", 0.1667, 0.6667, 0.4674], ["N", 0.3333, 1.0, 0.4674], ["N", 0.1667, 0.1667, 0.4674], ["N", 0.3333, 0.5, 0.4674], ["N", 0.5, 0.8333, 0.4674], ["N", 0.5, 0.3333, 0.4674], ["N", 0.6667, 0.6667, 0.4674], ["N", 0.8333, 1.0, 0.4674], ["N", 0.6667, 0.1667, 0.4674], ["N", 0.8333, 0.5, 0.4674], ["N", 0.0, 0.8333, 0.4674], ["N", 1.0, 0.3333, 0.4674], ["Ga", 0.1667, 0.6667, 0.4262], ["Ga", 0.3333, 1.0, 0.4262], ["Ga", 0.1667, 0.1667, 0.4262], ["Ga", 0.3333, 0.5, 0.4262], ["Ga", 0.5, 0.8333, 0.4262], ["Ga", 0.5, 0.3333, 0.4262], ["Ga", 0.6667, 0.6667, 0.4262], ["Ga", 0.8333, 1.0, 0.4262], ["Ga", 0.6667, 0.1667, 0.4262], ["Ga", 0.8333, 0.5, 0.4262], ["Ga", 0.0, 0.8333, 0.4262], ["Ga", 1.0, 0.3333, 0.4262], ["N", 0.0, 0.5, 0.4127], ["N", 0.1667, 0.8333, 0.4127], ["N", 0.0, 0.0, 0.4127], ["N", 0.1667, 0.3333, 0.4127], ["N", 0.3333, 0.6667, 0.4127], ["N", 0.3333, 0.1667, 0.4127], ["N", 0.5, 0.5, 0.4127], ["N", 0.6667, 0.8333, 0.4127], ["N", 0.5, 0.0, 0.4127], ["N", 0.6667, 0.3333, 0.4127], ["N", 0.8333, 0.6667, 0.4127], ["N", 0.8333, 0.1667, 0.4127], ["Ga", 0.0, 0.5, 0.3716], ["Ga", 0.1667, 0.8333, 0.3716], ["Ga", 0.0, 0.0, 0.3716], ["Ga", 0.1667, 0.3333, 0.3716], ["Ga", 0.3333, 0.6667, 0.3716], ["Ga", 0.3333, 0.1667, 0.3716], ["Ga", 0.5, 0.5, 0.3716], ["Ga", 0.6667, 0.8333, 0.3716], ["Ga", 0.5, 0.0, 0.3716], ["Ga", 0.6667, 0.3333, 0.3716], ["Ga", 0.8333, 0.6667, 0.3716], ["Ga", 0.8333, 0.1667, 0.3716], ["N", 0.1667, 0.6667, 0.3581], ["N", 0.3333, 1.0, 0.3581], ["N", 0.1667, 0.1667, 0.3581], ["N", 0.3333, 0.5, 0.3581], ["N", 0.5, 0.8333, 0.3581], ["N", 0.5, 0.3333, 0.3581], ["N", 0.6667, 0.6667, 0.3581], ["N", 0.8333, 1.0, 0.3581], ["N", 0.6667, 0.1667, 0.3581], ["N", 0.8333, 0.5, 0.3581], ["N", 0.0, 0.8333, 0.3581], ["N", 1.0, 0.3333, 0.3581], ["H", 0.3333, 1.0, 0.3367], ["H", 0.1667, 0.1667, 0.3367], ["H", 0.3333, 0.5, 0.3367], ["H", 0.5, 0.8333, 0.3367], ["H", 0.6667, 0.6667, 0.3367], ["H", 0.6667, 0.1667, 0.3367], ["H", 0.8333, 0.5, 0.3367], ["H", 0.0, 0.8333, 0.3367], ["H", 1.0, 0.3333, 0.3367], ["Ga", 0.9962, 0.4948, 1.0], ["Ga", 0.1648, 0.8256, 0.9988], ["Ga", 0.9988, 0.9978, 0.0012], ["Ga", 0.1595, 0.3313, 0.0005], ["Ga", 0.3216, 0.6698, 0.9975], ["Ga", 0.3308, 0.1683, 0.9996], ["Ga", 0.4983, 0.4957, 0.0043], ["Ga", 0.6568, 0.8242, 0.0021], ["Ga", 0.5017, 0.9946, 0.9987], ["Ga", 0.6624, 0.3243, 0.9997], ["Ga", 0.8324, 0.6648, 0.0012], ["Ga", 0.8306, 0.1666, 0.0005], ["N", 0.157, 0.6616, 0.0148], ["N", 0.3321, 0.9982, 0.0102], ["N", 0.1649, 0.1664, 0.0134], ["N", 0.3302, 0.5014, 0.0114], ["N", 0.4931, 0.828, 0.014], ["N", 0.4972, 0.3285, 0.0148], ["N", 0.665, 0.6626, 0.0155], ["N", 0.8281, 0.9942, 0.0124], ["N", 0.662, 0.1611, 0.0148], ["N", 0.8279, 0.4949, 0.0125], ["N", 0.0018, 0.8315, 0.0138], ["N", 0.9969, 0.3307, 0.0153], ["Ga", 0.1652, 0.6657, 0.0548], ["Ga", 0.3336, 0.9998, 0.0534], ["Ga", 0.1668, 0.1671, 0.0546], ["Ga", 0.3319, 0.5013, 0.0541], ["Ga", 0.4986, 0.833, 0.0547], ["Ga", 0.5002, 0.3319, 0.0553], ["Ga", 0.6673, 0.6668, 0.0558], ["Ga", 0.8326, 0.9998, 0.0543], ["Ga", 0.666, 0.1659, 0.0548], ["Ga", 0.8328, 0.4989, 0.054], ["Ga", 0.001, 0.8329, 0.0547], ["Ga", 0.9993, 0.3333, 0.0552], ["N", 0.0, 0.5, 0.0681], ["N", 0.1667, 0.8333, 0.0681], ["N", 0.0, 0.0, 0.0681], ["N", 0.1667, 0.3333, 0.0681], ["N", 0.3333, 0.6667, 0.0681], ["N", 0.3333, 0.1667, 0.0681], ["N", 0.5, 0.5, 0.0681], ["N", 0.6667, 0.8333, 0.0681], ["N", 0.5, 0.0, 0.0681], ["N", 0.6667, 0.3333, 0.0681], ["N", 0.8333, 0.6667, 0.0681], ["N", 0.8333, 0.1667, 0.0681], ["Ga", 0.0, 0.5, 0.1092], ["Ga", 0.1667, 0.8333, 0.1092], ["Ga", 0.0, 0.0, 0.1092], ["Ga", 0.1667, 0.3333, 0.1092], ["Ga", 0.3333, 0.6667, 0.1092], ["Ga", 0.3333, 0.1667, 0.1092], ["Ga", 0.5, 0.5, 0.1092], ["Ga", 0.6667, 0.8333, 0.1092], ["Ga", 0.5, 0.0, 0.1092], ["Ga", 0.6667, 0.3333, 0.1092], ["Ga", 0.8333, 0.6667, 0.1092], ["Ga", 0.8333, 0.1667, 0.1092], ["N", 0.1667, 0.6667, 0.1227], ["N", 0.3333, 1.0, 0.1227], ["N", 0.1667, 0.1667, 0.1227], ["N", 0.3333, 0.5, 0.1227], ["N", 0.5, 0.8333, 0.1227], ["N", 0.5, 0.3333, 0.1227], ["N", 0.6667, 0.6667, 0.1227], ["N", 0.8333, 1.0, 0.1227], ["N", 0.6667, 0.1667, 0.1227], ["N", 0.8333, 0.5, 0.1227], ["N", 0.0, 0.8333, 0.1227], ["N", 1.0, 0.3333, 0.1227], ["Ga", 0.1667, 0.6667, 0.1639], ["Ga", 0.3333, 1.0, 0.1639], ["Ga", 0.1667, 0.1667, 0.1639], ["Ga", 0.3333, 0.5, 0.1639], ["Ga", 0.5, 0.8333, 0.1639], ["Ga", 0.5, 0.3333, 0.1639], ["Ga", 0.6667, 0.6667, 0.1639], ["Ga", 0.8333, 1.0, 0.1639], ["Ga", 0.6667, 0.1667, 0.1639], ["Ga", 0.8333, 0.5, 0.1639], ["Ga", 0.0, 0.8333, 0.1639], ["Ga", 1.0, 0.3333, 0.1639], ["N", 0.0, 0.5, 0.1773], ["N", 0.1667, 0.8333, 0.1773], ["N", 0.0, 0.0, 0.1773], ["N", 0.1667, 0.3333, 0.1773], ["N", 0.3333, 0.6667, 0.1773], ["N", 0.3333, 0.1667, 0.1773], ["N", 0.5, 0.5, 0.1773], ["N", 0.6667, 0.8333, 0.1773], ["N", 0.5, 0.0, 0.1773], ["N", 0.6667, 0.3333, 0.1773], ["N", 0.8333, 0.6667, 0.1773], ["N", 0.8333, 0.1667, 0.1773], ["Ga", 0.0, 0.5, 0.2185], ["Ga", 0.1667, 0.8333, 0.2185], ["Ga", 0.0, 0.0, 0.2185], ["Ga", 0.1667, 0.3333, 0.2185], ["Ga", 0.3333, 0.6667, 0.2185], ["Ga", 0.3333, 0.1667, 0.2185], ["Ga", 0.5, 0.5, 0.2185], ["Ga", 0.6667, 0.8333, 0.2185], ["Ga", 0.5, 0.0, 0.2185], ["Ga", 0.6667, 0.3333, 0.2185], ["Ga", 0.8333, 0.6667, 0.2185], ["Ga", 0.8333, 0.1667, 0.2185], ["N", 0.1667, 0.6667, 0.2319], ["N", 0.3333, 1.0, 0.2319], ["N", 0.1667, 0.1667, 0.2319], ["N", 0.3333, 0.5, 0.2319], ["N", 0.5, 0.8333, 0.2319], ["N", 0.5, 0.3333, 0.2319], ["N", 0.6667, 0.6667, 0.2319], ["N", 0.8333, 1.0, 0.2319], ["N", 0.6667, 0.1667, 0.2319], ["N", 0.8333, 0.5, 0.2319], ["N", 0.0, 0.8333, 0.2319], ["N", 1.0, 0.3333, 0.2319], ["H", 0.3333, 1.0, 0.2534], ["H", 0.1667, 0.1667, 0.2534], ["H", 0.3333, 0.5, 0.2534], ["H", 0.5, 0.8333, 0.2534], ["H", 0.6667, 0.6667, 0.2534], ["H", 0.6667, 0.1667, 0.2534], ["H", 0.8333, 0.5, 0.2534], ["H", 0.0, 0.8333, 0.2534], ["H", 1.0, 0.3333, 0.2534], ["N", 0.1612, 0.9721, 0.8262], ["O", 0.8179, 0.8179, 0.8656], ["O", 0.3729, 0.0711, 0.869], ["Si", 0.3326, 0.5264, 0.8138], ["Si", 0.9873, 0.3392, 0.949], ["La", 0.8584, 0.6395, 0.8485], ["Si", 0.6758, 0.1646, 0.9491], ["O", 0.1405, 0.6572, 0.9134], ["O", 0.7173, 0.6949, 0.7617], ["O", 0.6149, 0.1366, 0.6726], ["Si", 0.4688, 0.729, 0.6986], ["La", 0.1459, 0.1901, 0.924], ["O", 0.6993, 0.9166, 0.7422], ["La", 0.882, 0.2793, 0.7785], ["N", 0.3617, 0.1448, 0.6298], ["O", 0.2798, 0.5825, 0.6261], ["O", 0.1074, 0.9694, 0.7712], ["Si", 0.2486, 0.9988, 0.6499], ["La", 0.4974, 0.4477, 0.7515], ["N", 0.3432, 0.5726, 0.6807], ["N", 0.1922, 0.7881, 0.7903], ["O", 0.9951, 0.0842, 0.8853], ["N", 0.4373, 0.8523, 0.7172], ["N", 0.8338, 0.2052, 0.9622], ["N", 0.4888, 0.8653, 0.7793], ["Si", 0.3714, 0.9095, 0.789], ["O", 0.3469, 0.2229, 0.961], ["O", 0.2308, 0.5672, 0.7971], ["O", 0.6215, 0.6344, 0.9191], ["N", 0.2822, 0.2089, 0.7502], ["O", 0.8043, 0.148, 0.6312], ["O", 0.5508, 0.4855, 0.9647], ["Si", 0.0978, 0.8692, 0.7974], ["N", 0.7055, 0.3286, 0.6297], ["La", 0.6119, 0.8861, 0.8259], ["Si", 0.0722, 0.1335, 0.6821], ["O", 0.5151, 0.9383, 0.8847], ["O", 0.0939, 0.8032, 0.9551], ["O", 0.0361, 0.5402, 0.8636], ["Si", 0.7766, 0.7368, 0.7943], ["N", 0.2416, 0.4104, 0.8405], ["O", 0.1706, 0.7219, 0.6991], ["Si", 0.1288, 0.6143, 0.7834], ["Si", 0.505, 0.3248, 0.9492], ["O", 0.641, 0.1017, 0.7506], ["Si", 0.1927, 0.4348, 0.6946], ["N", 0.3007, 0.7363, 0.9625], ["O", 0.0533, 0.1214, 0.7158], ["O", 0.3648, 0.4324, 0.7917], ["Si", 0.6831, 0.0526, 0.8907], ["Si", 0.2119, 0.7754, 0.9384], ["La", 0.482, 0.7958, 0.9283], ["O", 0.2468, 0.3925, 0.7232], ["O", 0.8212, 0.8115, 0.7103], ["O", 0.9138, 0.031, 0.6691], ["O", 0.0141, 0.1165, 0.6192], ["Si", 0.6574, 0.1617, 0.6399], ["N", 0.8234, 0.6985, 0.9619], ["O", 0.5833, 0.7989, 0.6746], ["O", 0.7181, 0.509, 0.8837], ["Si", 0.7851, 0.5023, 0.7048], ["Si", 0.9654, 0.8369, 0.9476], ["O", 0.7552, 0.1171, 0.8618], ["O", 0.0081, 0.4846, 0.9618], ["Si", 0.6601, 0.6463, 0.952], ["O", 0.065, 0.4596, 0.7031], ["O", 0.3329, 0.3757, 0.6431], ["O", 0.7837, 0.8811, 0.8019], ["Si", 0.1744, 0.6525, 0.8796], ["O", 0.9705, 0.5039, 0.7927], ["Si", 0.2835, 0.9543, 0.8432], ["O", 0.5374, 0.6745, 0.724], ["Si", 0.5372, 0.1679, 0.7523], ["Si", 0.2505, 0.0441, 0.7517], ["Si", 0.5572, 0.924, 0.7472], ["O", 0.5268, 0.6038, 0.629], ["O", 0.9963, 0.3115, 0.9163], ["O", 0.4953, 0.3598, 0.9165], ["O", 0.6142, 0.3235, 0.7637], ["O", 0.3057, 0.6161, 0.8819], ["O", 0.1461, 0.8717, 0.6296], ["Si", 0.5834, 0.5016, 0.8966], ["Si", 0.3004, 0.8787, 0.7047], ["O", 0.5689, 0.0063, 0.9618], ["Si", 0.3753, 0.5447, 0.6457], ["O", 0.7251, 0.3365, 0.7048], ["O", 0.6063, 0.7495, 0.9646], ["O", 0.765, 0.887, 0.6263], ["O", 0.9221, 0.5738, 0.7246], ["Si", 0.8715, 0.9264, 0.8907], ["O", 0.8391, 0.5479, 0.6721], ["N", 0.3351, 0.9239, 0.923], ["O", 0.1177, 0.3164, 0.9625], ["O", 0.7368, 0.946, 0.9041], ["O", 0.9336, 0.7531, 0.7986], ["O", 0.2266, 0.942, 0.7251], ["O", 0.4092, 0.9607, 0.8226], ["O", 0.4599, 0.6643, 0.8274], ["O", 0.6623, 0.5331, 0.7108], ["Si", 0.8336, 0.4961, 0.6395], ["O", 0.1426, 0.5991, 0.7495], ["O", 0.6762, 0.1524, 0.9148], ["O", 0.2397, 0.3609, 0.8944], ["N", 0.3883, 0.0495, 0.7698], ["O", 0.4811, 0.1525, 0.7194], ["O", 0.5385, 0.025, 0.6247], ["O", 0.7969, 0.6116, 0.6255], ["La", 0.9982, 0.3021, 0.8641], ["O", 0.0612, 0.2461, 0.7631], ["Si", 0.1567, 0.2374, 0.7384], ["Si", 0.7074, 0.7789, 0.7335], ["La", 0.7387, 0.7267, 0.6671], ["Si", 0.0753, 0.5935, 0.7194], ["O", 0.9596, 0.2195, 0.8162], ["Si", 0.5723, 0.2298, 0.6919], ["Si", 0.8715, 0.0449, 0.6373], ["O", 0.116, 0.296, 0.6749], ["O", 0.4867, 0.5226, 0.8744], ["O", 0.4873, 0.2977, 0.6761], ["O", 0.9375, 0.8652, 0.9154], ["O", 0.3247, 0.9514, 0.6736], ["N", 0.1984, 0.1065, 0.6688], ["O", 0.9825, 0.5216, 0.6288], ["La", 0.1578, 0.2005, 0.8051], ["Si", 0.3234, 0.48, 0.8711], ["N", 0.6222, 0.2806, 0.96], ["Si", 0.3648, 0.9465, 0.8892], ["Si", 0.3517, 0.2479, 0.655], ["O", 0.017, 0.9886, 0.9624], ["N", 0.2418, 0.8182, 0.8671], ["O", 0.6952, 0.6083, 0.8157]]}, "definitions": "The barrier for holes is the channel's valence edge less the insulator's, and that for electrons is the insulator's conduction edge less the channel's. By our own rule, the glass's valence edge passes over one filled level for every 20 anions, which in oxides usually puts it 0.2 to 0.7 eV under the highest, and with nitrogen can put it further. Its conduction edge passes over up to as many empty levels that are spread over fewer than ten atoms.", "run_times": ["r²SCAN and HSE06 on the channel's crystal (4 atoms): 11 s on 16 vCPUs (Intel Xeon).", "melt, quench and vibrations of the glass with PET-MAD, 6 runs (109 atoms): 843 to 1,256 s each on 4 vCPUs (Intel Xeon).", "r²SCAN relaxation of the glass in the DFT code, 6 runs (109 atoms): 175 to 300 s each on 16 vCPUs (AMD EPYC, Intel Xeon).", "levels of the glass in the DFT code, once with HSE06 and twice with dielectric-dependent PBE0, 6 runs (109 atoms): 195 to 388 s each on 16 vCPUs (AMD EPYC, Intel Xeon).", "melt and quench of the insulator on the channel with PET-MAD, 10 runs (299 atoms): 938 to 2,266 s each on 16 vCPUs (AMD EPYC, Intel Xeon).", "r²SCAN relaxation of the stack in the DFT code, 10 runs (389 atoms): 418 to 1,107 s each on 16 vCPUs (AMD EPYC, Intel Xeon)."]}